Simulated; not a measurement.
{"formula": "RbHSeO4", "space_group": "P2_12_12_1", "property": "electric field gradients and quadrupole couplings", "method": {"name": "r²SCAN", "program": "dft", "known_error": "In our tests on 74 crystals, 83 quadrupole couplings of various elements lay typically 10% from the measured ones, and within 25% four times in five, though small ones can be far off."}, "notes": ["The gradients are for atoms at rest. Vzz is the tensor's principal value of largest size. A coupling is the size of eQVzz/h, for the isotope's tabulated quadrupole moment Q (Stone, IAEA, INDC(NDS)-0833, 2021). A site's number counts its element's sites in the structure's order.", "Our tests had no ²H. Where water or a CH₃, NH₃ or NH₄ group turns, a measured coupling is an average, and can be far smaller.", "The remaining notes are on the crystal's structure and ground state.", "The gap in r²SCAN is typically 20 to 30% too narrow, by our tests."], "caution": "Some of these results are doubtful; see the notes after them.", "structure": {"cell": {"a": 4.596, "b": 7.524, "c": 12.95}, "sites": [["Rb", "4a", 0.1817, 0.0493, 0.3777], ["H", "4a", 0.2176, 0.828, 0.6133], ["Se", "4a", 0.2307, 0.4613, 0.8746], ["O", "4a", 0.0166, 0.6727, 0.3299], ["O", "4a", 0.0292, 0.8202, 0.5722], ["O", "4a", 0.078, 0.5751, 0.7832], ["O", "4a", 0.1575, 0.4188, 0.4709]], "relaxed_in": "r²SCAN", "starting_structure": "a calculated one from the Materials Project"}, "values": {"sites": {"Rb": {"Vzz_1e21_V_per_m2": 2.41, "asymmetry": 0.82, "Vzz_axis": "at 57° to its shortest bond (to O)", "isotope": "87Rb", "quadrupole_coupling_size_MHz": 7.79, "highest_NQR_line_MHz": 4.32}, "H": {"Vzz_1e21_V_per_m2": 2.28, "asymmetry": 0.16, "isotope": "2H", "quadrupole_coupling_size_MHz": 0.158, "highest_NQR_line_MHz": 0.125}, "Se": {"Vzz_1e21_V_per_m2": 10.2, "asymmetry": 0.35}, "O1": {"Vzz_1e21_V_per_m2": 17.3, "asymmetry": 0.09, "isotope": "17O", "quadrupole_coupling_size_MHz": 10.7, "highest_NQR_line_MHz": 3.2}, "O2": {"Vzz_1e21_V_per_m2": 14.7, "asymmetry": 0.87, "isotope": "17O", "quadrupole_coupling_size_MHz": 9.13, "highest_NQR_line_MHz": 2.46}, "O3": {"Vzz_1e21_V_per_m2": 17.7, "asymmetry": 0.07, "isotope": "17O", "quadrupole_coupling_size_MHz": 11.0, "highest_NQR_line_MHz": 3.29}, "O4": {"Vzz_1e21_V_per_m2": 17.7, "asymmetry": 0.07, "isotope": "17O", "quadrupole_coupling_size_MHz": 11.0, "highest_NQR_line_MHz": 3.29}}}, "ground_state": {"method": "r²SCAN", "program": "dft", "energy_above_hull_meV_per_atom": 0, "magnetic_order": "none"}, "notes_on_the_results": {"notes": ["Where the asymmetry is near 1, Vzz's sign and axis say little."]}, "run_times": {"this_property": ["r²SCAN single point with electric field gradients (28 atoms, 120 k-points): 16 s on 16 vCPUs (AMD EPYC)."]}}